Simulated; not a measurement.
{"formula": "Pb3Sn4S8", "space_group": "C2/m", "property": "plasma frequency and Fermi velocity", "method": {"name": "r²SCAN+rVV10", "program": "The DFT code and BoltzTraP2 26.3.1", "known_error": "In our tests on 28 metals, its plasma frequencies missed the measured ones by 13% in the median and were mostly too high, most of all in the magnets Fe and FeSn, at 1.7 and 2.6 times the measured."}, "caution": "Some of these results are doubtful; see the notes after them.", "values": {"plasma_frequency_eV": null, "rms_fermi_velocity_1e5_m_per_s": null, "resistivity_times_mean_free_path_1e-16_ohm_m2": null}, "structure": {"cell": {"a": 11.651, "b": 11.649, "c": 8.205, "beta": 134.77}, "sites": [["Pb", "2a", 0, 0, 0], ["Pb", "4f", 0.25, 0.25, 0.5], ["Sn", "2b", 0, 0.5, 0], ["Sn", "2d", 0, 0.5, 0.5], ["Sn", "4e", 0.25, 0.25, 0], ["S", "4g", 0, 0.2529, 0], ["S", "4h", 0, 0.2761, 0.5], ["S", "4i", 0.2774, 0, 0.0501], ["S", "4i", 0.2798, 0, 0.5048]], "relaxed_in": "r²SCAN+rVV10", "starting_structure": "a calculated one from the Alexandria database"}, "ground_state": {"method": "r²SCAN+rVV10", "program": "dft", "energy_above_hull_meV_per_atom": 76, "magnetic_order": "none"}, "notes_on_the_results": {"notes": ["The sums over the Fermi surface are at 300 K, without spin–orbit coupling. The plasma frequency is Drude's, unscreened. All electrons are taken to have one mean free path λ, which isn't calculated. Correlations that make electrons heavier are left out. The figures below failed a check, so they are only a guide, and aren't given as values.", "The plasma frequency is 0.60 eV at 3° from a and 0.39 across that direction, with a root mean square of 0.47. The root-mean-square velocity is 2.95 × 10⁵ m/s. On their own k-mesh, these sums have 0.026 states per eV and atom at the Fermi level.", "The resistivity times λ is 522 × 10⁻¹⁶ Ω m² at 4° from a and 1000 across that direction, with a harmonic mean of 776. A product of over 999 isn't given as a value, since it is only rough, and the k-mesh's noise can make it far too low.", "With under 0.02 states per eV and atom at the Fermi level the sums are unsure, since the k-meshes may miss or misjudge such small pockets of carriers. The valence and conduction bands overlap by next to nothing, if at all, so the number of carriers depends strongly on the temperature.", "These figures aren't quite converged: between the two densest k-meshes that were used, the lowest, the middle and the highest plasma frequency differ by 0.01, 0.01 and 0.02 eV, and their root mean square by 3%.", "A check of the slopes at some points suggests that the interpolation makes the plasma frequency about 3% too low.", "The remaining notes are on the crystal's structure and ground state.", "The ground state's bands, in r²SCAN+rVV10, touch or overlap only slightly, and that functional can close a real gap."]}, "run_times": {"this_property": ["r²SCAN+rVV10 single point with band energies, 29 runs (15 atoms, 4×4×4 k-mesh): from 12 s (bands at 60 k-points) to 2.1 min (bands at 1,493 k-points) on 16 vCPUs, summing to 32 min.", "BoltzTraP2, band interpolation and Boltzmann transport, 5 runs (15 atoms, 4 bands): from 2 s (150 irreducible k-points) to 35 s (2,796 irreducible k-points) on 4 vCPUs (Intel Xeon), summing to 51 s.", "BoltzTraP2, band interpolation and Boltzmann transport, 2 runs (15 atoms, 4 bands): 2.4 min (7,952 irreducible k-points) and 20 min (16,422 irreducible k-points) on 32 vCPUs.", "Together these used 20 vCPU-hours."]}}